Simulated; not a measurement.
{"formula": "C15H14N4O5", "space_group": "P-1", "property": "refractive index and optical absorption", "method": {"name": "r²SCAN+rVV10 by independent particles, moved to HSE06's gap, without excitons, local fields, phonons or spin–orbit coupling", "program": "dft", "known_error": "In our tests on three crystals of molecules or rare-gas atoms the refractive index was 6 to 9% too high, partly because their relaxed cells are denser than the measured ones."}, "notes": ["Local fields, which are strong in a molecule or a molecular ion, would lower the index most along its bonds, and can halve the birefringence, though they hardly changed a carbonate's.", "The onsets rest on HSE06's gap, which is too narrow in such crystals, and leave out excitons, which lower a real edge and so take back much of that error, or reverse it. In our two tests, that gap lay 0.3 and 0.4 eV above the measured edge of absorption.", "Coordinates of k are in the reciprocal axes of the conventional cell.", "The remaining notes are on the crystal's structure and ground state.", "In a crystal of molecules, the gap in r²SCAN+rVV10 was typically 35 to 45% narrower than by G₀W₀ in our tests."], "structure": {"cell": {"a": 7.925, "b": 9.712, "c": 9.899, "alpha": 98.31, "beta": 106.05, "gamma": 101.99}, "sites": [["C", "2i", 0.0413, 0.4377, 0.3067], ["C", "2i", 0.0497, 0.8131, 0.809], ["C", "2i", 0.0927, 0.6816, 0.7837], ["C", "2i", 0.128, 0.1819, 0.2591], ["C", "2i", 0.1416, 0.8573, 0.4469], ["C", "2i", 0.1814, 0.9423, 0.9042], ["C", "2i", 0.2137, 0.4225, 0.3692], ["C", "2i", 0.2122, 0.3099, 0.9803], ["C", "2i", 0.2898, 0.9522, 0.5779], ["C", "2i", 0.2989, 0.5694, 0.0965], ["C", "2i", 0.3441, 0.4382, 0.085], ["C", "2i", 0.3828, 0.4667, 0.7395], ["C", "2i", 0.4135, 0.3304, 0.7218], ["C", "2i", 0.4242, 0.6882, 0.1945], ["C", "2i", 0.4256, 0.8748, 0.6507], ["H", "2i", 0.0146, 0.5424, 0.3272], ["H", "2i", 0.0737, 0.8032, 0.2414], ["H", "2i", 0.169, 0.0829, 0.2415], ["H", "2i", 0.1676, 0.5759, 0.0315], ["H", "2i", 0.2299, 0.6738, 0.8335], ["H", "2i", 0.2296, 0.9952, 0.6556], ["H", "2i", 0.2575, 0.4832, 0.6737], ["H", "2i", 0.3226, 0.5137, 0.4379], ["H", "2i", 0.3083, 0.9329, 0.9766], ["H", "2i", 0.309, 0.2432, 0.6437], ["H", "2i", 0.3691, 0.0419, 0.5474], ["H", "2i", 0.37, 0.1804, 0.0688], ["H", "2i", 0.395, 0.7927, 0.2066], ["H", "2i", 0.4297, 0.2637, 0.3938], ["O", "2i", 0.0035, 0.7802, 0.454], ["O", "2i", 0.0705, 0.32, 0.8952], ["O", "2i", 0.1779, 0.8666, 0.3254], ["O", "2i", 0.4511, 0.7747, 0.561], ["O", "2i", 0.4943, 0.089, 0.2197], ["N", "2i", 0.1413, 0.0633, 0.8978], ["N", "2i", 0.2553, 0.2963, 0.3449], ["N", "2i", 0.2592, 0.1839, 0.987], ["N", "2i", 0.4999, 0.5811, 0.8348]], "relaxed_in": "r²SCAN+rVV10", "starting_structure": "a measured one from the Crystallography Open Database"}, "values": {"refractive_index_at_long_wavelengths": 1.81, "electronic_permittivity": 3.28, "refractive_index_at_589_nm": 1.89, "refractive_index_at_589_nm_by_polarisation": {"at 23° from c": 1.55, "at 36° from a": 1.87, "at 32° from b": 2.18}, "birefringence_at_long_wavelengths": 0.506, "birefringence_at_589_nm": 0.636, "abbe_number": 12, "onset_of_direct_absorption_at_1_per_μm_eV": 3.48, "onset_above_band_gap_eV": 0.08, "onset_of_direct_absorption_at_10_per_μm_eV": 3.63, "direct_absorption_at_589_nm_per_μm": 0, "efficiency_of_an_ideal_solar_cell_0.5_μm_thick_by_direct_absorption_percent": 1.3}, "ground_state": {"method": "r²SCAN+rVV10", "program": "dft", "energy_above_hull_meV_per_atom": 237, "magnetic_order": "none"}, "notes_on_the_results": {"notes": ["Every transition is moved up by 0.78 eV, which makes the least direct gap 3.42 eV, as in HSE06. The band gap in HSE06 is 3.40 eV, and without phonons nothing is absorbed between the two.", "The transition across r²SCAN+rVV10's least direct gap, at the zone-boundary point k = (−0.5, 0.5, 0.5), is forbidden or nearly so: its Kane energy 2|p|²/m is under 0.01 eV. The first transition at that point whose mean Kane energy is 1 eV or more lies 0.21 eV higher.", "Some polarisation reaches 1 per μm at 3.46 eV, and at 4.30 eV all of them do, a spread of 0.85 eV. The first polarisation lies nearly perpendicular to the ac plane and the last at 29° from a, 87° apart. In between, the strongest absorption falls back to 1.7 per μm, at 3.58 eV.", "Up to 10 eV, the mean ε₂, smoothed by 0.1 eV, has 5 peaks, of which the lowest in energy and the most prominent are 5.1 at 3.8 eV, 3.1 at 6.1 eV, 2.3 at 6.8 eV and 1.7 at 7.9 eV.", "The remaining notes are on the crystal's structure and ground state.", "Its volume ends 6% smaller than in the measured structure from which it began. The calculation leaves out thermal and zero-point expansion."]}, "run_times": {"this_property": ["HSE06 single point with band energies (76 atoms, 18 k-points, bands at 8 k-points): 73 s on 32 vCPUs (Intel Xeon).", "r²SCAN+rVV10 single point with independent-particle optics (76 atoms, 36 k-points, 299 bands, k·p interpolation between the k-points): 1.7 min on 16 vCPUs (Intel Xeon).", "r²SCAN+rVV10 single point with independent-particle optics (76 atoms, 36 k-points, 1 k-point for the optics, 104 empty bands): 72 s on 16 vCPUs (Intel Xeon).", "Together these used 85 vCPU-minutes."]}}